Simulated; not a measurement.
{"material": "Pbcn W₂C(101) on R-3m Y₂C(0001)", "family": "joints between two conductors", "design": {"substrate": "Y2C", "film": "W2C", "fit": 1}, "method": "One abrupt interface between two stoichiometric slabs in vacuum, at 0 K, with the film strained to the substrate. Indices are on the axes of each space group's standard setting. Each crystal was relaxed beforehand in r²SCAN+rVV10 in VASP. The learned potential PET-MAD ranked its faces and endings, and with D3 chose the arrangement, and but for magnetic metals and some other magnets set the film's thinning and inner displacements and each slab's far face, which DFT holds as they are. r²SCAN+rVV10 in our DFT code (PAW, 480 eV, dipole correction) relaxed up to 6 Å on each side of the interface, and the same atoms of each slab alone, for up to three pairs of endings. The values are those of the pair with the highest work of separation less the cost of its two cuts, which is the potential's less what the bare slabs gain in DFT.", "check_against_measurements": {"summary": "The works were compared with published values for 30 pairs. The 6 pairs of solid elements, whose values rest on estimated surface energies, were 0.27 J/m² off (root mean square), but the 24 of a metal on a carbide, nitride or boride, mostly measured as liquid drops and then raised by 28% (the median by which the solid metals' calculated surface energies exceed their liquids' measured surface tensions), were 1.3 J/m² too high on average, and their differences hardly beat predicting none (1.15 against 1.26 J/m²). The work functions of 41 faces, nearly all of elements, were 0.31 eV off, and 0.11 eV too low on average. Works between other compounds, and the distance, are unchecked. About a fifth of the library was added after this comparison: most of its magnets, ordered alloys and semimetals, every crystal of over 24 atoms, and those with Pr, Nd or a noble gas.", "properties": {"work of separation": {"bar": "missed, with an error in a change of 1.18 J/m², against a bar of 0.45 and 1.44 for predicting no change", "least_change_taken_as_resolved": "1.45 J/m²"}, "contact potential": {"bar": "missed, with an error in a change of 0.41 eV, against a bar of 0.30 and 0.82 for predicting no change", "least_change_taken_as_resolved": "0.45 eV"}}}, "warnings": ["Nothing tests how far the two crystals would react in time, or whether this interface could be grown. Other faces, endings or oxygen contents can give very different values."], "substrate": {"formula": "Y2C", "space_group": "R-3m", "lattice_lengths_A": [3.61, 3.61, 18.305], "face": "(0001)", "cells_in_the_ending": 1, "outer_planes_before_relaxing": "Y, C at 1.3 Å, Y at 2.7 Å", "on_the_relaxed_bare_face": "each element's outermost atom lies at a depth of 0.0 Å for Y and 1.2 Å for C", "bare_work_function_eV": 4.0}, "film": {"formula": "W2C", "space_group": "Pbcn", "lattice_lengths_A": [4.705, 6.063, 5.194], "face": "(101)", "cells_in_the_ending": 1, "outer_planes_before_relaxing": "W, W₂ at 1.2 Å, WC₂ at 1.5 Å, W at 1.7 Å (the cut goes through a plane of W₂, and leaves it partly filled, with W)", "on_the_relaxed_bare_face": "each element's outermost atom lies at a depth of 0.0 Å for W and 0.7 Å for C", "note": "The lattice lengths are the unstrained crystal's, and the bare levels the strained film's.", "bare_work_function_eV": 4.25}, "fit": "1 cell of W₂C(101) on 4 of Y₂C(0001), with [010] along [10-10], in 45.1 Å² and 66 atoms; the film is strained by +3.1% and +3.0% in the plane and −2.1% along its normal", "values": {"work_of_separation_J_per_m2": 3.33, "shortest_distance_across_A": 2.23, "contact_potential_eV": 0.25}, "standard_errors": {"work_of_separation_J_per_m2": 0.04, "contact_potential_eV": 0.1, "shortest_distance_across_A": 0.14}, "definitions": {"work_of_separation_J_per_m2": "The energy to part the interface into two relaxed slabs, with the film still strained.", "shortest_distance_across_A": "The shortest distance between an atom of the substrate and one of the film.", "contact_potential_eV": "The film's work function less the substrate's, on the bare faces that join.", "standard_errors": "Rough allowances for tied endings, a field in a slab, charge in r²SCAN's bands or a semimetal's gap on the k-mesh. They aren't statistical, and leave out the method's own error."}, "search": ["the learned potential PET-MAD, with D3's dispersion, relaxed 48 placings of 3 pairs of endings, and has a work of separation of 3.28 J/m² for this one", "Y₂C ends, before relaxing and in one cell of its face, in Y, C at 1.3 Å, Y at 2.7 Å", "W₂C ends, before relaxing and in one cell of its face, in W, W₂ at 1.2 Å, WC₂ at 1.5 Å, W at 1.7 Å (the cut goes through a plane of W₂, and leaves it partly filled, with W)"], "other_endings": ["in the same DFT with W₂C ending in W₂, WC₂ at 0.4 Å, W at 0.6 Å, W₂ at 1.8 Å, which ranks 0.03 J/m² behind: contact potential +0.45 eV and work of separation 3.24 J/m², with a bare work function of 4.45 eV for W₂C and C–Y nearest across (its joined cell's furthest atom, of Y, moved 0.35 Å)", "in the same DFT with W₂C ending in WC₂, W₂ at 0.5 Å, W₂ at 1.7 Å, WC₂ at 2.1 Å (the cut goes through a plane of W₂C₂, and leaves it partly filled, with WC₂), which ranks 0.19 J/m² behind: contact potential +0.56 eV and work of separation 3.15 J/m², with a bare work function of 4.56 eV for W₂C and C–Y nearest across (its joined cell's furthest atom, of W, moved 0.45 Å)", "another pair of endings ties with the first, in this ranking or in the potential's alone, so its values could have come first"], "bonding": "shortest distance across 2.23 Å (W–C, the film's atom first); contacts within 1.17 times their covalent radii and 0.7 Å of both atoms' shortest: W–C 2.2 per nm² at 2.23 Å, C–Y 4.4 per nm² at 2.51–2.68 Å, W–Y 19.9 per nm² at 2.75–3.53 Å", "structure": {"cell_A": [[0.0, 6.253, 0.0], [-7.22, 0.0, 0.0], [0.0, 0.0, 35.84]], "symbols": "Y C Y Y C Y Y C Y Y C Y Y C Y Y C Y Y C Y Y C Y W C C W W W W C C W W W W C C W W W W C C W W W W C C W W W W C C W W W W C C W W W", "substrate_atoms": 24, "positions_from_the_learned_potential_A": [[-3.59, 2.1, 7.07], [-1.79, 1.06, 8.36], [-3.59, 0.01, 9.75], [-1.81, 0.92, 12.99], [-3.65, 6.21, 14.3], [-3.41, 2.01, 15.58], [-5.4, 5.22, 7.07], [-3.6, 4.18, 8.36], [-5.4, 3.14, 9.75], [-3.64, 4.17, 13.14], [-5.57, 3.06, 15.07], [-5.36, 5.48, 16.18], [-7.2, 2.1, 7.07], [-5.4, 1.06, 8.36], [-7.2, 0.01, 9.75], [-5.52, 1.04, 13.27], [-0.09, 6.24, 14.44], [-0.43, 1.97, 15.86], [-1.79, 5.22, 7.07], [-7.21, 4.18, 8.36], [-1.79, 3.14, 9.75], [-7.09, 4.14, 13.3], [-1.8, 3.13, 14.19], [-1.74, 5.16, 15.85], [-4.87, 0.79, 28.52], [-6.45, 2.06, 28.77], [-2.79, 0.63, 28.59], [-0.76, 0.7, 28.22], [-0.45, 3.55, 28.08], [-2.79, 2.34, 27.24], [-2.88, 5.36, 27.11], [-4.31, 3.84, 27.03], [-0.71, 5.36, 26.93], [-5.75, 5.38, 26.73], [-5.71, 2.31, 26.67], [-0.9, 3.83, 25.51], [-0.86, 0.7, 25.47], [-2.37, 2.24, 25.22], [-5.96, 0.67, 25.23], [-3.82, 0.65, 24.98], [-3.81, 3.8, 24.89], [-6.08, 2.25, 23.81], [-6.08, 5.38, 23.77], [-0.35, 3.8, 23.51], [-3.94, 5.4, 23.51], [-1.8, 5.37, 23.24], [-1.81, 2.25, 23.21], [-4.09, 3.83, 22.11], [-4.08, 0.68, 22.07], [-5.57, 2.26, 21.84], [-1.93, 0.66, 21.81], [-7.01, 0.66, 21.52], [-7.03, 3.82, 21.48], [-2.05, 2.24, 20.41], [-2.07, 5.4, 20.32], [-3.54, 3.82, 20.14], [-7.14, 5.37, 20.02], [-5.02, 5.4, 19.68], [-4.97, 2.19, 19.88], [-0.19, 3.72, 18.68], [-0.06, 0.81, 18.76], [-1.61, 2.21, 18.21], [-5.22, 0.78, 18.19], [-3.05, 0.66, 18.31], [-3.11, 3.73, 18.18], [-5.4, 2.75, 17.3]], "relaxed_positions_A": [[-3.59, 2.1, 7.07], [-1.79, 1.06, 8.36], [-3.59, 0.01, 9.75], [-1.77, 0.9, 12.96], [-3.6, 6.21, 14.28], [-3.38, 1.99, 15.55], [-5.4, 5.22, 7.07], [-3.6, 4.18, 8.36], [-5.4, 3.14, 9.75], [-3.59, 4.17, 13.11], [-5.54, 2.99, 15.03], [-5.34, 5.51, 16.17], [-7.2, 2.1, 7.07], [-5.4, 1.06, 8.36], [-7.2, 0.01, 9.75], [-5.47, 0.98, 13.21], [-0.05, 6.22, 14.41], [-0.4, 1.95, 15.81], [-1.79, 5.22, 7.07], [-7.21, 4.18, 8.36], [-1.79, 3.14, 9.75], [-7.06, 4.09, 13.28], [-1.79, 3.13, 14.21], [-1.74, 5.15, 15.83], [-4.86, 0.81, 28.53], [-6.45, 2.08, 28.78], [-2.78, 0.65, 28.59], [-0.75, 0.72, 28.23], [-0.44, 3.57, 28.08], [-2.78, 2.36, 27.24], [-2.88, 5.38, 27.12], [-4.31, 3.86, 27.04], [-0.71, 5.38, 26.94], [-5.74, 5.4, 26.73], [-5.7, 2.33, 26.68], [-0.9, 3.85, 25.51], [-0.85, 0.72, 25.47], [-2.36, 2.26, 25.23], [-5.95, 0.69, 25.24], [-3.81, 0.67, 24.98], [-3.81, 3.82, 24.89], [-6.08, 2.27, 23.82], [-6.08, 5.4, 23.77], [-0.34, 3.82, 23.51], [-3.93, 5.42, 23.51], [-1.79, 5.39, 23.25], [-1.81, 2.27, 23.21], [-4.14, 3.84, 22.12], [-4.09, 0.7, 22.05], [-5.59, 2.28, 21.83], [-1.95, 0.66, 21.8], [-7.03, 0.69, 21.51], [-7.03, 3.84, 21.46], [-2.07, 2.27, 20.39], [-2.07, 5.41, 20.31], [-3.55, 3.84, 20.15], [-7.16, 5.38, 20.0], [-5.02, 5.45, 19.73], [-4.99, 2.2, 19.84], [-0.17, 3.72, 18.66], [-0.1, 0.83, 18.75], [-1.66, 2.24, 18.16], [-5.24, 0.81, 18.14], [-3.1, 0.67, 18.33], [-3.16, 3.75, 18.19], [-5.4, 2.78, 17.25]], "largest_force_eV_per_A": 0.074}, "run_times": ["structure search with the learned potential PET-MAD and D3 (66 atoms): 177 s on 16 vCPUs (AMD EPYC).", "r²SCAN+rVV10 relaxation of a slab in our DFT code, 6 runs (42 to 66 atoms): 67 to 229 s each on 16 vCPUs (Intel Xeon).", "r²SCAN+rVV10 single point of a slab in our DFT code, 6 runs (42 to 66 atoms): 38 to 303 s each on 16 vCPUs (Intel Xeon).", "r²SCAN+rVV10 relaxation of a slab in our DFT code (24 atoms): 87 s on 16 vCPUs (Intel Xeon).", "r²SCAN+rVV10 single point of a slab in our DFT code (24 atoms): 71 s on 16 vCPUs (Intel Xeon)."]}